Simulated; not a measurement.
{"formula": "K5MnCl8", "space_group": "Cmmm", "property": "magnetic ground state among collinear orders", "method": {"name": "r²SCAN+U+rVV10 (U = 1.7 eV on Mn)", "program": "dft", "known_error": "On oxides and halides with a U in our tests, it told rightly whether a magnet has a net moment or is an antiferromagnet in 158 of 184, missed measured ordered moments by 0.3 μB on average, and gave an order to 10 of 11 that really have none. Its competing phases and elements may have used any of our builds. Put on one zero, their energies agreed within 0.13 meV per atom in nine of ten, but about one magnetic run in fifty ended in another state."}, "notes": ["The moments are spins alone, and a site's is that within a sphere whose radius is about 0.4 of its atom's shortest bond.", "A label such as Cl2 counts that element's sites, in the structure's order.", "In our tests on five chlorides and bromides, the gap in r²SCAN with a U was up to 1.5 eV too narrow."], "caution": "Some of these results are doubtful; see the notes after them.", "structure": {"cell": {"a": 8.676, "b": 12.358, "c": 8.627}, "sites": [["K", "2a", 0, 0, 0], ["K", "8m", 0.25, 0.25, 0.2537], ["Mn", "2d", 0, 0, 0.5], ["Cl", "4i", 0, 0.246, 0], ["Cl", "4j", 0, 0.2125, 0.5], ["Cl", "8o", 0.191, 0, 0.3097]], "relaxed_in": "r²SCAN+U+rVV10 (U = 1.7 eV on Mn)", "starting_structure": "a calculated one, made by putting other elements into a structure from the Materials Project or the Crystallography Open Database and relaxing it with the learned potential PET-OMat"}, "values": {"magnetic_order": "ferromagnetic", "kind_of_order_is_decided_in_this_method": false, "net_moment_μB_per_formula_unit": 4.0, "magnetisation_T": 0.1, "site_moments_μB": {"Mn": 3.8, "Cl2": 0.05, "Cl3": -0.05}, "list_of_orders": [{"order": "spins opposed in all of the Mn–Mn pairs at 7.55 Å and all at 8.63 Å", "energy_meV_per_magnetic_atom": -0.2}, {"order": "spins opposed in all of the Mn–Mn pairs at 7.55 Å and none at 8.63 Å", "energy_meV_per_magnetic_atom": -0.1}, {"order": "spins opposed in half of the Mn–Mn pairs at 7.55 Å and all at 8.63 Å", "energy_meV_per_magnetic_atom": -0.1}, {"order": "spins opposed in half of the Mn–Mn pairs at 7.55 Å and none at 8.63 Å", "energy_meV_per_magnetic_atom": -0.1}, {"order": "parallel spins", "energy_meV_per_magnetic_atom": 0}]}, "ground_state": {"method": "r²SCAN+U+rVV10", "program": "dft", "energy_above_hull_meV_per_atom": 50}, "notes_on_the_results": {"notes": ["By their coarse meshes of k-points, the list's energies can be several meV off.", "The magnetic order is undecided, since the lowest states are too close to rank with confidence. One of them has opposed spins and no net moment, and the values are for another. The spins lie 7.5 Å or more apart and hardly couple, so they would be paramagnetic at all but the lowest temperatures.", "No state is clearly lower than this one, of those found from six collinear starts. The list's distances and energies, per Mn, are from rougher runs with fewer k-points, on the structure relaxed from parallel spins. With the full k-points, and relaxed only where that promised a gain, the best other state lies 0.2 meV per Mn lower. That is so slight that parallel spins are shown by convention. The list leaves out further states, from 0.0 up.", "The electrons with a U may settle in several states, and this is the lowest that a search found in this cell."]}}